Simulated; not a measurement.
{"formula": "TbRu2CP", "space_group": "Cmcm", "property": "optical response and colour of a metal", "method": {"name": "r²SCAN", "program": "our DFT code", "known_error": "In our tests on 21 metals, its reflectance near 633 nm missed the measured one by 4 percentage points in the median, but by 19 to 28 in copper, TiN and AuAl₂, and in an earlier test by 38 in VN."}, "notes": ["The spectrum is that of independent particles, without local fields or spin–orbit coupling. The free electrons' damping isn't calculated, but taken as 0.1 eV. The transitions between bands are smeared by 0.1 eV, and their lifetimes, which would smooth peaks and dips, are left out.", "A reflectance is a flat surface's at normal incidence, and the colour is that of its mirror reflection in daylight. They and ε are means over polarisations. The film is free-standing and has that mean ε, and the sunlight is AM1.5G. The sphere is far smaller than the wavelength, and a value for a range is a mean over photon energy.", "The 4f electrons of Tb are held in the core, so every transition from or to them is missing.", "The lowest plasmon is taken as the first energy at which ε₁ rises through zero with an ε₂ under 2, or under 5 if that zero is sharp. The strongest peak of energy loss can lie far higher. Over 8 eV ε₁ often grazes zero, so the plasmon can be many eV wide, and another zero could have counted. Its energy hasn't been tested against measurement.", "The remaining notes are on the crystal's structure and ground state.", "Tb is calculated as trivalent, with its 4f electrons held in the core, so their moment and levels are left out. Its PAW file is pslibrary's, regenerated with an added f projector that was set by agreement with VASP."], "structure": {"cell": {"a": 3.784, "b": 10.955, "c": 7.037}, "sites": [["Tb", "4c", 0, 0.4554, 0.25], ["Ru", "8f", 0, 0.1657, 0.0535], ["C", "4a", 0, 0, 0], ["P", "4c", 0, 0.7308, 0.25]], "relaxed_in": "r²SCAN", "starting_structure": "a calculated one from the Materials Project"}, "values": {"unscreened_plasma_energy_of_free_electrons_eV": 3.27, "least_unscreened_plasma_energy_over_polarisations_eV": 2.64, "polarisation_of_plasmon_and_onset": "along c", "lowest_plasmon_eV": 19.83, "interband_onset_eV": null, "reflectance_percent": {"450 nm": 48, "550 nm": 48, "633 nm": 48, "650 nm": 49}, "permittivity_at_633_nm": {"ε1": 5.6, "ε2": 18}, "interband_ε2": {"0.5 eV": 38, "0.75 eV": 28, "1 eV": 30, "1.25 eV": 28, "1.5 eV": 25, "2 eV": 18, "3 eV": 16, "5 eV": 9.2}, "colour_CIELAB": {"L*": 75, "a*": 0, "b*": 0, "C*": 0}, "sunlight_absorbed_by_an_opaque_piece_percent": 48, "daylight_through_a_10_nm_film_percent": 24, "width_of_hyperbolic_range_eV": 0.09, "absorption_of_a_small_sphere_in_water_um2_per_um3": {"400 to 700 nm": 13, "700 to 1350 nm": 5.4}, "mean_interband_ε2_from_800_to_2500_nm": 29}, "ground_state": {"method": "r²SCAN", "program": "our DFT code", "energy_above_hull_meV_per_atom": 0, "magnetic_order_without_4f_moments": "none"}, "notes_on_the_results": {"notes": ["The free electrons' plasma energy is 3.27 eV (2.9 along a, 2.6 along b and 4.1 along c). The plasmon is given for light polarised along c, where the crystal conducts best. That polarisation's ε₁ first rises through zero at 1.13 eV, but with an ε₂ of 13 that is too damped to count as a plasmon. The lowest zero that is sharp, or has little loss, is the plasmon at 19.83 eV.", "For light polarised along c, the ε₂ of the transitions between bands is already over 1 at 0.3 eV, the lowest energy that is looked at, so no onset is given. A clear window, in which it stays under 1 just above the plasmon, is looked for only where the plasmon lies under 5 eV.", "At 633 nm, depending on the polarisation, it reflects 46% along a, 53% along b and 45% along c, a contrast of 8 points.", "The absorption of a small sphere of it in water has no strong, clear peak between 0.5 and 5 eV, but rises to 53 μm² per μm³ by 5 eV. The sphere's plasmon needs ε₁ near −3.5 and a small ε₂.", "From 0.70 eV to 0.79 eV the crystal is hyperbolic: ε₁ is negative for one polarisation and positive for another, and in both larger in size than ε₂. The loss matters least at 0.73 eV, where ε is 19 + 17i along a, 30 + 46i along b and −34 + 28i along c. Its lower end is set by the positive ε₁, and just beyond it ε is 16 + 16i along a. Its upper end is set by the positive ε₁, and just beyond it ε is 22 + 23i along a."]}, "run_times": {"this_property": ["Our DFT code, r²SCAN single point with independent-particle optics (10 atoms, 384 k-points, 76 empty bands): 27 min on 4 vCPUs (AMD EPYC)."]}}